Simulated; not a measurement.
{"formula": "RhIr", "space_group": "C2/m", "property": "optical response and colour of a metal", "method": {"name": "r²SCAN", "program": "dft", "known_error": "In our tests on 21 metals, its reflectance near 633 nm missed the measured one by 4 percentage points in the median, but by 19 to 28 in copper, TiN and AuAl₂, and in an earlier test by 38 in VN."}, "notes": ["The spectrum is that of independent particles, without local fields or spin–orbit coupling. The free electrons' damping isn't calculated, but taken as 0.1 eV. The transitions between bands are smeared by 0.1 eV, and their lifetimes, which would smooth peaks and dips, are left out.", "A reflectance is a flat surface's at normal incidence, and the colour is that of its mirror reflection in daylight. They and ε are means over polarisations. The film is free-standing and has that mean ε, and the sunlight is AM1.5G. The sphere is far smaller than the wavelength, and a value for a range is a mean over photon energy.", "The lowest plasmon is taken as the first energy at which ε₁ rises through zero with an ε₂ under 2, or under 5 if that zero is sharp."], "structure": {"cell": {"a": 8.963, "b": 2.702, "c": 4.678, "beta": 99.98}, "sites": [["Rh", "4i", 0.1235, 0, 0.3745], ["Ir", "4i", 0.3734, 0, 0.1217]], "relaxed_in": "r²SCAN", "starting_structure": "a calculated one from the Open Quantum Materials Database"}, "values": {"unscreened_plasma_energy_of_free_electrons_eV": 8.59, "least_unscreened_plasma_energy_over_polarisations_eV": 7.19, "polarisation_of_plasmon_and_onset": "in the direction in which the crystal conducts best", "lowest_plasmon_eV": null, "interband_onset_eV": null, "reflectance_percent": {"450 nm": 78, "550 nm": 79, "633 nm": 79, "650 nm": 79}, "permittivity_at_633_nm": {"ε1": -31, "ε2": 39}, "interband_ε2": {"0.5 eV": 232, "0.75 eV": 97, "1 eV": 59, "1.25 eV": 50, "1.5 eV": 46, "2 eV": 38, "3 eV": 16, "5 eV": 4.1}, "plasmonic_quality_−ε1/ε2_at_633_nm": 0.8, "colour_CIELAB": {"L*": 91, "a*": -1, "b*": 1, "C*": 2}, "sunlight_absorbed_by_an_opaque_piece_percent": 18, "daylight_through_a_10_nm_film_percent": 8, "width_of_hyperbolic_range_eV": 0.0, "absorption_of_a_small_sphere_in_water_um2_per_um3": {"400 to 700 nm": 6.3, "700 to 1350 nm": 1.6}, "mean_interband_ε2_from_800_to_2500_nm": 82}, "ground_state": {"method": "r²SCAN", "program": "dft", "energy_above_hull_meV_per_atom": 0, "magnetic_order": "none"}, "notes_on_the_results": {"notes": ["The free electrons' plasma energy is 8.59 eV (9.2 along b, 9.2 along c and 7.2 perpendicular to the bc plane). The plasmon is given for light polarised in the direction in which the crystal conducts best. That polarisation's ε₁ first rises through zero at 9.02 eV, but with an ε₂ of 2.4 that is too damped to count as a plasmon. With such a loss a zero counts only if its width is under a fifth of its energy, and this one's width is 4.28 eV. That polarisation has no plasmon up to 24 eV.", "For light polarised in the direction in which the crystal conducts best, the ε₂ of the transitions between bands is already over 1 at 0.3 eV, the lowest energy that is looked at, so no onset is given.", "The absorption of a small sphere of it in water has no strong, clear peak between 0.5 and 5 eV, but rises to 60 μm² per μm³ by 5 eV. The sphere's plasmon needs ε₁ near −3.5 and a small ε₂."]}, "run_times": {"this_property": ["r²SCAN single point with independent-particle optics (4 atoms, 1,024 k-points, 76 bands, k·p interpolation between the k-points): 97 s on 4 vCPUs (AMD EPYC)."]}}